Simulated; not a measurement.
{"formula": "LiEuH3", "space_group": "Pm-3m", "property": "Raman spectrum", "method": {"name": "harmonic modes at Γ, from force constants by displacements in r²SCAN", "program": "The DFT code, with our own scripts for the modes and their symmetries", "known_error": "In our tests on 8 metals, half of 23 measured Raman lines were met within 2.1%, but three were 13 to 15% off."}, "notes": ["Scattering by magnons is left out.", "The k-points can move a metal's low modes far: in our tests a denser mesh raised one by half in one metal, and made a large imaginary one real in another.", "The remaining notes are on the crystal's structure and ground state.", "r²SCAN can make the volume of a compound of divalent Eu 5% too small.", "r²SCAN can choose the wrong magnetic order in a metal."], "caution": "The crystal's structure or ground state is in some doubt; see the notes after the results.", "values": {"lines_allowed_by_symmetry": 0, "strongest_line_cm-1": null, "strongest_line_percent_of_area": null, "strongest_line_efficiency_1e-9_per_cm_per_sr": 0, "total_efficiency_1e-9_per_cm_per_sr": 0, "lines": [], "optical_modes_by_where_symmetry_allows_them": {"infrared": "3T1u", "neither Raman nor infrared": "T2u"}}, "structure": {"cell": {"a": 3.72}, "sites": [["Li", "1a", 0, 0, 0], ["Eu", "1b", 0.5, 0.5, 0.5], ["H", "3d", 0.5, 0, 0]], "relaxed_in": "r²SCAN", "starting_structure": "a measured one, of the deuterated compound, from the Crystallography Open Database"}, "ground_state": {"method": "r²SCAN", "program": "dft", "energy_above_hull_meV_per_atom": 0, "magnetic_order": "ferromagnetic"}, "notes_on_the_results": {"notes": ["There is no first-order Raman line. Weaker scattering by pairs of phonons isn't calculated.", "A separate calculation of its harmonic spectrum, by frozen waves, found no imaginary mode at its own wavevectors.", "The remaining notes are on the crystal's structure and ground state.", "Its volume ends 5% smaller than in the measured structure from which it began, which is beyond the usual error.", "r²SCAN puts europium's filled 4f states too high, which often closes a gap, and then makes its magnetic order unreliable. In that functional the crystal's electrons nearly fill whole bands, so the real one may well be a semiconductor."]}, "run_times": {"this_property": ["r²SCAN finite-difference Γ-point phonons with their ground state (5 atoms, 13×13×13 k-mesh, spin-polarised): 36 s on 16 vCPUs (Intel Xeon)."]}}